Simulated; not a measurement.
{"material": "amorphous In₂Si₂O₇ on monolayer WSe₂", "family": "amorphous insulators on monolayer channels", "design": {"channel": "WSe2", "host": "Si", "guest": "In", "share": 0.5, "nitrogen": 0}, "what": "one periodic stack of amorphous In₂Si₂O₇ and monolayer WSe₂, with two interfaces", "formula": "In26W12H8O95Se24Si26", "method": "A stack is periodic, with one perfect trigonal prismatic sheet of 12 formula units between the two faces of a film of the insulator. The film was melted and quenched alone by the learned potential PET-MAD, with every mass set to 25 u, and four hydrogens on each face, which extra anions balance (two H₂O in an oxide). Restraints kept it within 21 Å, the anions apart, and each hydrogen on an anion near its face. That potential, with D3's dispersion, laid the sheet on the film and set the stack's height. Then r²SCAN+rVV10 relaxed its atoms for up to about eight steps at Γ, and r²SCAN at one other k-point lined up the sheet and the film's middle by the potentials at their atoms. The insulator's edges are medians over 6 cells of the glass alone, which PET-MAD quenched and r²SCAN relaxed. They are from PBE0 with 1/ε∞ of exact exchange, in one snapshot of PET-MAD's zero-point and 300 K vibrations. The sheet is cut from the 2H crystal, as r²SCAN+rVV10 relaxes that. Its edges are the free sheet's in HSE06, each moved as spin–orbit coupling moves r²SCAN's. The code is our DFT code, but for the crystal, the spin–orbit shifts and the glass's ε∞, which are VASP's.", "check_against_measurements": {"summary": "This method failed its check, against 20 barriers for holes by photoemission on MoS₂ and WS₂ of one or more layers. A change of insulator was 1.31 eV off (root mean square), where 0.5 was allowed and predicting no change gives 1.28. The values were 1.0 eV off, and the worst, one each of TiO₂ and ZnO, 2.5 eV. Three changes of channel on silica were 0.95 eV off, against 0.57. Six conduction edges by internal photoemission were from 0.4 eV too low to 1.4 eV too high. These figures are from before hydrogen was tethered to the anions in the melt. The channel's gap, which the barrier for electrons subtracts, is unchecked, as are the density, the permittivity and the bonds.", "properties": {}}, "caveats": ["The barriers rest on the dipoles of the film's faces, which the potential and the assumed amount of hydrogen set, and the standard errors leave that out. The potential feels no long-range field, and nothing keeps a film unpolarised. So a stack's barriers are for the film's middle, between faces whose own can differ by 2 eV. An insulator that is grown on a sheet may meet it quite differently, and its screening of the sheet's gap isn't included.", "A stack has a gap if r²SCAN gives it over 0.3 eV at its one k-point. The others are averaged in, and the mean is unsound if they are the majority.", "By our own rule, a cell is partly crystallised if its cations' strongest Bragg peak is over half a perfect crystal's. Glassy ones have 0.15 to 0.4 of it, and some lie between.", "The hybrid's gaps of these glasses can miss those of real films by about 2 eV either way. Silica's is 9.9 eV against a measured 8.9 (Afanas'ev and Stesmans, 2000).", "The quick quench leaves defects in some films, such as molecules of water, or silicon with under four anions."], "against_photoemission": "This very pair wasn't compared. In the check's SiO₂ on multilayer WSe₂, the insulator's conduction edge over the channel's valence edge is 0.41 eV below one group's measured value. This design may miss by another amount.", "this_stack": {"electron_barrier_ev": -0.907, "hole_barrier_ev": 4.342, "r2scan_gap_at_one_k_point_ev": 0.959}, "mean_of_all_stacks": {"electron_barrier_ev": -0.42, "hole_barrier_ev": 3.853, "percent_with_a_gap": 93.75}, "partly_crystallised": false, "strongest_bragg_peak_of_the_cations": 0.137, "closest_pair_across_without_hydrogen": {"atoms": "Se–O", "angstrom": 2.99}, "hydrogens_on_no_anion": 0, "oxygens_with_two_or_more_hydrogens": 2, "silicons_with_under_four_anions": 0, "quench_ps": 15.0, "structure_from_learned_potential": {"lattice_angstrom": [[11.424, 0.0, 0.0], [-5.712, 9.894, 0.0], [0.0, 0.0, 26.414]], "sites_fractional": [["W", 0.147, 0.6322, 0.0624], ["Se", 0.8138, 0.2979, 0.9994], ["Se", 0.8124, 0.2986, 0.1256], ["W", 0.3134, 0.9655, 0.0623], ["Se", 0.9794, 0.6307, 0.9994], ["Se", 0.977, 0.6308, 0.1239], ["W", 0.1476, 0.1319, 0.0625], ["Se", 0.8128, 0.7997, 0.999], ["Se", 0.8137, 0.7987, 0.1253], ["W", 0.3137, 0.4654, 0.0627], ["Se", 0.9807, 0.1323, 0.0009], ["Se", 0.9807, 0.132, 0.1258], ["W", 0.4809, 0.7996, 0.0624], ["Se", 0.1468, 0.4656, 0.0002], ["Se", 0.147, 0.4661, 0.1258], ["W", 0.48, 0.2987, 0.0626], ["Se", 0.1475, 0.9659, 0.9993], ["Se", 0.1446, 0.9631, 0.1245], ["W", 0.6468, 0.6322, 0.0624], ["Se", 0.3139, 0.2989, 0.9997], ["Se", 0.3129, 0.2982, 0.1252], ["W", 0.813, 0.9654, 0.0628], ["Se", 0.48, 0.6322, 0.9995], ["Se", 0.4806, 0.6327, 0.1255], ["W", 0.6469, 0.132, 0.0625], ["Se", 0.3136, 0.7987, 0.9993], ["Se", 0.3139, 0.7996, 0.1253], ["W", 0.8109, 0.4635, 0.0621], ["Se", 0.4805, 0.1322, 0.9995], ["Se", 0.4801, 0.1317, 0.1252], ["W", 0.979, 0.7987, 0.0615], ["Se", 0.6455, 0.465, 0.9991], ["Se", 0.6461, 0.4655, 0.1256], ["W", 0.9799, 0.299, 0.063], ["Se", 0.6477, 0.966, 0.9994], ["Se", 0.6471, 0.9659, 0.1259], ["O", 0.8687, 0.3345, 0.5477], ["O", 0.2658, 0.5804, 0.5735], ["O", 0.2654, 0.4003, 0.7798], ["O", 0.8735, 0.3189, 0.651], ["O", 0.7899, 0.151, 0.343], ["In", 0.553, 0.0961, 0.5648], ["O", 0.8798, 0.1136, 0.8932], ["In", 0.786, 0.0325, 0.828], ["O", 0.0998, 0.7847, 0.8848], ["O", 0.0412, 0.1896, 0.8181], ["Si", 0.9927, 0.1104, 0.2792], ["Si", 0.0494, 0.0953, 0.6754], ["Si", 0.1021, 0.1863, 0.5064], ["O", 0.0718, 0.0438, 0.893], ["O", 0.3237, 0.5348, 0.482], ["O", 0.9707, 0.9323, 0.6915], ["In", 0.0824, 0.9532, 0.3389], ["O", 0.358, 0.774, 0.477], ["In", 0.6552, 0.4368, 0.4195], ["O", 0.7383, 0.3596, 0.4726], ["O", 0.2179, 0.1506, 0.5259], ["O", 0.8471, 0.3222, 0.2561], ["O", 0.4271, 0.4188, 0.579], ["O", 0.5471, 0.4458, 0.4811], ["O", 0.954, 0.0869, 0.5342], ["O", 0.2659, 0.0307, 0.6991], ["O", 0.4526, 0.1008, 0.3373], ["O", 0.7329, 0.7137, 0.7092], ["O", 0.7554, 0.9812, 0.4351], ["Si", 0.1753, 0.2349, 0.7818], ["O", 0.0792, 0.0398, 0.2608], ["In", 0.6383, 0.8268, 0.7497], ["Si", 0.95, 0.7507, 0.4453], ["O", 0.2981, 0.6519, 0.7549], ["O", 0.5754, 0.7288, 0.5047], ["O", 0.6594, 0.0357, 0.5143], ["In", 0.9118, 0.8142, 0.761], ["O", 0.6042, 0.1929, 0.7132], ["O", 0.8765, 0.5968, 0.422], ["Si", 0.4418, 0.6897, 0.4686], ["In", 0.7599, 0.1412, 0.6906], ["O", 0.6864, 0.0704, 0.6128], ["Si", 0.4028, 0.2016, 0.3556], ["O", 0.6716, 0.6072, 0.6045], ["Si", 0.4512, 0.0904, 0.4435], ["O", 0.0878, 0.2787, 0.2853], ["O", 0.3406, 0.9054, 0.8514], ["O", 0.2482, 0.1622, 0.3457], ["O", 0.9581, 0.047, 0.3376], ["O", 0.8557, 0.0638, 0.249], ["O", 0.1554, 0.7565, 0.7135], ["Si", 0.617, 0.2525, 0.7714], ["Si", 0.7678, 0.3878, 0.534], ["O", 0.5131, 0.4172, 0.6743], ["Si", 0.5345, 0.6494, 0.361], ["O", 0.5006, 0.6189, 0.7764], ["O", 0.3917, 0.5362, 0.3379], ["In", 0.9411, 0.4387, 0.4424], ["In", 0.1896, 0.6932, 0.8416], ["In", 0.7001, 0.964, 0.3038], ["O", 0.0907, 0.5364, 0.502], ["O", 0.0774, 0.5952, 0.3041], ["O", 0.5701, 0.0156, 0.2682], ["O", 0.8775, 0.5061, 0.7121], ["O", 0.4541, 0.6039, 0.6417], ["Si", 0.214, 0.6539, 0.7057], ["In", 0.1972, 0.9953, 0.854], ["Si", 0.2007, 0.495, 0.5215], ["O", 0.4879, 0.3481, 0.3277], ["Si", 0.3392, 0.5606, 0.7913], ["O", 0.0954, 0.1846, 0.4466], ["O", 0.8471, 0.7686, 0.4862], ["O", 0.559, 0.8994, 0.8137], ["Si", 0.2537, 0.8338, 0.4826], ["O", 0.4938, 0.7058, 0.4112], ["Si", 0.6393, 0.9066, 0.6179], ["In", 0.839, 0.7863, 0.6369], ["O", 0.0194, 0.5636, 0.8026], ["O", 0.6285, 0.8909, 0.678], ["O", 0.0024, 0.8272, 0.5896], ["In", 0.4351, 0.2035, 0.6769], ["Si", 0.879, 0.51, 0.7743], ["O", 0.16, 0.1337, 0.6319], ["O", 0.1466, 0.3058, 0.906], ["Si", 0.0906, 0.7324, 0.2851], ["In", 0.7757, 0.5871, 0.323], ["O", 0.5532, 0.2472, 0.2496], ["O", 0.035, 0.3858, 0.3864], ["O", 0.449, 0.2206, 0.4158], ["In", 0.7766, 0.9106, 0.5061], ["O", 0.1282, 0.3319, 0.5338], ["O", 0.6399, 0.5922, 0.377], ["O", 0.3768, 0.9306, 0.7567], ["O", 0.3905, 0.1766, 0.8839], ["O", 0.5333, 0.3315, 0.7693], ["In", 0.9446, 0.1633, 0.398], ["O", 0.294, 0.5881, 0.8466], ["In", 0.2904, 0.3565, 0.3052], ["O", 0.767, 0.055, 0.7542], ["In", 0.9878, 0.3927, 0.3135], ["Si", 0.038, 0.1612, 0.8801], ["O", 0.1248, 0.754, 0.2242], ["O", 0.0979, 0.4998, 0.6962], ["Si", 0.7075, 0.0867, 0.4564], ["O", 0.0023, 0.5796, 0.6231], ["In", 0.3906, 0.0093, 0.2648], ["O", 0.3907, 0.3528, 0.2405], ["O", 0.4579, 0.1262, 0.5025], ["Si", 0.2316, 0.9094, 0.7367], ["O", 0.3077, 0.9511, 0.4387], ["O", 0.8508, 0.2249, 0.4526], ["O", 0.7725, 0.3512, 0.7895], ["O", 0.9305, 0.1229, 0.6531], ["Si", 0.5153, 0.5073, 0.6251], ["In", 0.6742, 0.6073, 0.5243], ["O", 0.8319, 0.5515, 0.5376], ["O", 0.2582, 0.17, 0.8056], ["In", 0.1896, 0.0046, 0.586], ["O", 0.2454, 0.8629, 0.5431], ["Si", 0.4615, 0.9637, 0.8092], ["O", 0.4011, 0.1167, 0.604], ["O", 0.7913, 0.8594, 0.8042], ["O", 0.1162, 0.1848, 0.7257], ["O", 0.282, 0.0705, 0.2205], ["O", 0.6253, 0.7706, 0.3222], ["Si", 0.3785, 0.6752, 0.614], ["In", 0.6107, 0.5271, 0.7456], ["In", 0.6688, 0.2179, 0.307], ["In", 0.918, 0.2143, 0.5861], ["O", 0.2107, 0.8773, 0.3078], ["O", 0.7455, 0.4, 0.3532], ["O", 0.3114, 0.7177, 0.6578], ["O", 0.581, 0.0814, 0.4254], ["O", 0.1203, 0.8888, 0.7817], ["O", 0.8091, 0.6035, 0.7859], ["Si", 0.5306, 0.372, 0.2635], ["In", 0.4335, 0.2841, 0.5318], ["O", 0.7494, 0.8775, 0.5901], ["O", 0.629, 0.3112, 0.5663], ["In", 0.0382, 0.6763, 0.5571], ["O", 0.0011, 0.8705, 0.4062], ["O", 0.0848, 0.7538, 0.4734], ["O", 0.9581, 0.746, 0.3023], ["O", 0.4926, 0.8213, 0.5901], ["O", 0.6618, 0.5179, 0.2591], ["Si", 0.9592, 0.4754, 0.6678], ["O", 0.5536, 0.1298, 0.8137], ["H", 0.849, 0.2444, 0.2417], ["H", 0.1687, 0.0567, 0.2401], ["H", 0.0879, 0.6718, 0.2048], ["H", 0.3367, 0.1685, 0.2174], ["H", 0.4672, 0.169, 0.8725], ["H", 0.3758, 0.2256, 0.8558], ["H", 0.1786, 0.3875, 0.8862], ["H", 0.0024, 0.7366, 0.8854]]}, "structure_after_r2scan": {"lattice_angstrom": [[11.424, 0.0, 0.0], [-5.712, 9.894, 0.0], [0.0, 0.0, 26.414]], "sites_fractional": [["W", 0.1328, 0.5866, 0.0632], ["Se", 0.7991, 0.2517, 0.9996], ["Se", 0.7981, 0.2512, 0.1265], ["W", 0.2982, 0.9183, 0.0625], ["Se", 0.9649, 0.5843, 0.9997], ["Se", 0.9638, 0.5852, 0.1253], ["W", 0.1327, 0.0859, 0.0626], ["Se", 0.7984, 0.7526, 0.999], ["Se", 0.799, 0.7521, 0.1259], ["W", 0.299, 0.4197, 0.0628], ["Se", 0.9665, 0.0868, 0.0005], ["Se", 0.9662, 0.0855, 0.1263], ["W", 0.4663, 0.7524, 0.0624], ["Se", 0.1317, 0.4207, 0.0005], ["Se", 0.1327, 0.4197, 0.1266], ["W", 0.4655, 0.2521, 0.063], ["Se", 0.1329, 0.9201, 0.9991], ["Se", 0.1304, 0.9179, 0.125], ["W", 0.6324, 0.5855, 0.0626], ["Se", 0.2998, 0.253, 0.9998], ["Se", 0.2983, 0.2529, 0.1254], ["W", 0.7991, 0.919, 0.0628], ["Se", 0.4654, 0.5852, 0.9992], ["Se", 0.4663, 0.586, 0.126], ["W", 0.6329, 0.0849, 0.0629], ["Se", 0.2986, 0.7518, 0.9992], ["Se", 0.301, 0.7534, 0.1259], ["W", 0.7973, 0.417, 0.0629], ["Se", 0.4662, 0.0854, 0.9998], ["Se", 0.4656, 0.0842, 0.1258], ["W", 0.965, 0.7526, 0.062], ["Se", 0.6317, 0.418, 0.9995], ["Se", 0.6316, 0.4188, 0.1262], ["W", 0.9655, 0.2528, 0.0633], ["Se", 0.6331, 0.9192, 0.9992], ["Se", 0.6327, 0.9182, 0.1262], ["O", 0.8735, 0.3478, 0.5475], ["O", 0.2696, 0.5938, 0.5742], ["O", 0.2731, 0.4088, 0.7803], ["O", 0.878, 0.3304, 0.6505], ["O", 0.7944, 0.1727, 0.3429], ["In", 0.5589, 0.1106, 0.5653], ["O", 0.8878, 0.1263, 0.8923], ["In", 0.7905, 0.0411, 0.8284], ["O", 0.105, 0.7914, 0.8845], ["O", 0.0473, 0.1952, 0.8173], ["Si", 0.9909, 0.1214, 0.2791], ["Si", 0.0567, 0.1076, 0.6757], ["Si", 0.1073, 0.2001, 0.5073], ["O", 0.0652, 0.0366, 0.8894], ["O", 0.3288, 0.5471, 0.4829], ["O", 0.9766, 0.9447, 0.6916], ["In", 0.0789, 0.9657, 0.3362], ["O", 0.3632, 0.7864, 0.4772], ["In", 0.6606, 0.4513, 0.4183], ["O", 0.7421, 0.3726, 0.4723], ["O", 0.2232, 0.1642, 0.5264], ["O", 0.8376, 0.3432, 0.2558], ["O", 0.433, 0.4341, 0.5774], ["O", 0.5535, 0.4608, 0.4804], ["O", 0.959, 0.1003, 0.5347], ["O", 0.2709, 0.038, 0.6968], ["O", 0.4451, 0.1088, 0.3387], ["O", 0.7401, 0.7247, 0.7086], ["O", 0.7595, 0.9954, 0.4346], ["Si", 0.1836, 0.2432, 0.7824], ["O", 0.082, 0.0565, 0.2628], ["In", 0.6429, 0.8366, 0.7494], ["Si", 0.9565, 0.7646, 0.4446], ["O", 0.3049, 0.6583, 0.7529], ["O", 0.5813, 0.7425, 0.5041], ["O", 0.6637, 0.0495, 0.5141], ["In", 0.9177, 0.8251, 0.7617], ["O", 0.6114, 0.1996, 0.7125], ["O", 0.8822, 0.6091, 0.4234], ["Si", 0.4464, 0.7017, 0.4685], ["In", 0.7677, 0.1516, 0.6906], ["O", 0.6934, 0.0824, 0.6121], ["Si", 0.3991, 0.2128, 0.3569], ["O", 0.6771, 0.6207, 0.604], ["Si", 0.4558, 0.1045, 0.4432], ["O", 0.0817, 0.2902, 0.2875], ["O", 0.3441, 0.914, 0.8502], ["O", 0.2447, 0.1756, 0.3491], ["O", 0.9504, 0.057, 0.3383], ["O", 0.8535, 0.0761, 0.2493], ["O", 0.1588, 0.7645, 0.7135], ["Si", 0.6219, 0.2603, 0.7704], ["Si", 0.7728, 0.4013, 0.5334], ["O", 0.5188, 0.4299, 0.6729], ["Si", 0.5373, 0.6613, 0.3602], ["O", 0.5071, 0.6282, 0.7753], ["O", 0.3951, 0.5481, 0.3368], ["In", 0.9461, 0.4529, 0.4425], ["In", 0.193, 0.6985, 0.8441], ["In", 0.7057, 0.9795, 0.3051], ["O", 0.0962, 0.55, 0.5024], ["O", 0.063, 0.6018, 0.3083], ["O", 0.5683, 0.0243, 0.2717], ["O", 0.8821, 0.5153, 0.7122], ["O", 0.4591, 0.6162, 0.6415], ["Si", 0.2198, 0.6643, 0.7051], ["In", 0.2037, 0.0019, 0.8544], ["Si", 0.2058, 0.5083, 0.5222], ["O", 0.4855, 0.3572, 0.3278], ["Si", 0.3457, 0.5693, 0.7907], ["O", 0.0994, 0.1999, 0.4476], ["O", 0.8537, 0.7837, 0.4856], ["O", 0.5641, 0.9103, 0.8123], ["Si", 0.26, 0.8475, 0.4828], ["O", 0.496, 0.7153, 0.4111], ["Si", 0.6462, 0.9188, 0.6171], ["In", 0.8456, 0.7991, 0.6368], ["O", 0.0259, 0.5723, 0.8015], ["O", 0.6368, 0.9021, 0.6771], ["O", 0.0097, 0.8407, 0.5896], ["In", 0.442, 0.2159, 0.6788], ["Si", 0.8842, 0.5198, 0.7745], ["O", 0.1657, 0.1465, 0.6315], ["O", 0.1642, 0.2995, 0.905], ["Si", 0.0849, 0.7393, 0.2854], ["In", 0.7719, 0.5958, 0.3184], ["O", 0.5395, 0.2473, 0.2502], ["O", 0.0392, 0.4003, 0.3865], ["O", 0.4515, 0.2343, 0.4165], ["In", 0.7824, 0.925, 0.5053], ["O", 0.1332, 0.3455, 0.5352], ["O", 0.6438, 0.6048, 0.3756], ["O", 0.381, 0.9397, 0.7555], ["O", 0.3907, 0.1776, 0.8885], ["O", 0.536, 0.3373, 0.764], ["In", 0.9511, 0.1805, 0.3978], ["O", 0.3024, 0.6004, 0.8455], ["In", 0.2837, 0.3662, 0.3059], ["O", 0.7752, 0.0653, 0.7541], ["In", 0.9749, 0.3971, 0.3143], ["Si", 0.0427, 0.1624, 0.8793], ["O", 0.1274, 0.7591, 0.2256], ["O", 0.1039, 0.5111, 0.6937], ["Si", 0.7123, 0.1012, 0.4562], ["O", 0.0025, 0.5924, 0.623], ["In", 0.3861, 0.0119, 0.2667], ["O", 0.3786, 0.3534, 0.2415], ["O", 0.4628, 0.139, 0.5025], ["Si", 0.2356, 0.9184, 0.7358], ["O", 0.3137, 0.9639, 0.4388], ["O", 0.8561, 0.239, 0.453], ["O", 0.7753, 0.3614, 0.7897], ["O", 0.9382, 0.1366, 0.6536], ["Si", 0.5206, 0.5202, 0.6241], ["In", 0.6808, 0.6216, 0.5238], ["O", 0.8374, 0.5651, 0.5373], ["O", 0.2666, 0.1775, 0.8057], ["In", 0.1981, 0.0179, 0.5871], ["O", 0.2525, 0.8764, 0.5434], ["Si", 0.4651, 0.973, 0.8083], ["O", 0.4088, 0.1312, 0.6048], ["O", 0.7939, 0.8675, 0.8036], ["O", 0.1276, 0.1971, 0.7254], ["O", 0.2772, 0.0727, 0.2197], ["O", 0.6279, 0.7845, 0.3225], ["Si", 0.3846, 0.6889, 0.614], ["In", 0.6177, 0.5377, 0.7446], ["In", 0.6629, 0.2274, 0.3063], ["In", 0.9236, 0.228, 0.5864], ["O", 0.206, 0.884, 0.3082], ["O", 0.7457, 0.4127, 0.3519], ["O", 0.3183, 0.7333, 0.6576], ["O", 0.5866, 0.0972, 0.4251], ["O", 0.1256, 0.9004, 0.7806], ["O", 0.814, 0.6133, 0.7854], ["Si", 0.5206, 0.3753, 0.2631], ["In", 0.4394, 0.2982, 0.5307], ["O", 0.756, 0.8895, 0.5891], ["O", 0.634, 0.3253, 0.5658], ["In", 0.0435, 0.6892, 0.5567], ["O", 0.0093, 0.8834, 0.4052], ["O", 0.0909, 0.7685, 0.474], ["O", 0.9533, 0.7582, 0.2997], ["O", 0.4989, 0.8335, 0.5896], ["O", 0.6519, 0.5206, 0.2568], ["Si", 0.9634, 0.4871, 0.6673], ["O", 0.5562, 0.139, 0.8126], ["H", 0.8404, 0.275, 0.2345], ["H", 0.1853, 0.0592, 0.235], ["H", 0.0804, 0.6834, 0.2029], ["H", 0.3304, 0.1713, 0.2169], ["H", 0.4706, 0.1713, 0.8816], ["H", 0.3881, 0.2354, 0.8614], ["H", 0.1835, 0.386, 0.8917], ["H", 0.0092, 0.744, 0.8914]]}, "definitions": "The barrier for holes is the channel's valence edge less the insulator's, and that for electrons is the insulator's conduction edge less the channel's. By our own rule, the glass's valence edge passes over one filled level for every 20 anions, which in oxides usually puts it 0.2 to 0.7 eV under the highest, and with nitrogen can put it further. Its conduction edge passes over up to as many empty levels that are spread over fewer than ten atoms.", "run_times": ["r²SCAN and HSE06 on the channel in our DFT code, 2 runs (3 to 12 atoms): 24 to 45 s each on 16 vCPUs (AMD EPYC, Intel Xeon).", "melt, quench and vibrations of the glass with PET-MAD, 6 runs (121 atoms): 1,505 to 3,036 s each on 4 vCPUs (AMD EPYC, Intel Xeon).", "r²SCAN relaxation of the glass in our DFT code, 6 runs (121 atoms): 483 to 802 s each on 16 vCPUs (AMD EPYC, Intel Xeon).", "levels of the glass in our DFT code, once with HSE06 and twice with dielectric-dependent PBE0, 6 runs (121 atoms): 249 to 633 s each on 16 vCPUs (AMD EPYC, Intel Xeon).", "melt and quench of the film with PET-MAD, 16 runs (155 atoms): 1,065 to 4,003 s each on 4 vCPUs (AMD EPYC, Intel Xeon).", "relaxation of the sheet on the film with PET-MAD and D3, 16 runs (191 atoms): 547 to 1,160 s each on 4 vCPUs (AMD EPYC).", "r²SCAN+rVV10 relaxation of the stack in our DFT code, 16 runs (191 atoms): 89 to 227 s each on 16 vCPUs (AMD EPYC)."]}